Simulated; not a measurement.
{"formula": "CaMoF6", "space_group": "R-3", "property": "magnetocrystalline anisotropy and orbital moments", "method": {"name": "r²SCAN with spin–orbit coupling", "program": "dft", "known_error": "Our tests hardly cover such a crystal, and so don't give its error."}, "notes": ["These values belong to the calculated collinear order, which may well not be the real one, and another order would have others.", "With 4d and 5d ions we have set three insulators against measurements, whose sizes are uncertain by a factor of two or three. For SrRu₂O₆ and NaOsO₃ r²SCAN gave the measured easy axis, but a smaller size, by up to about five times, or fifteen with canting left out. For (NH₄)₂ReF₆, with rubidium standing in for its ammonium, it gave about twice the size that a powder's susceptibility suggests, and the other sign.", "The finest k-mesh has 432 points, with a smearing of 0.05 eV.", "The anisotropy is for 0 K, and includes the dipolar energy.", "The remaining notes are on the crystal's structure and ground state.", "The gap in r²SCAN+U may be too narrow, but a U on Mo or W can also open a gap in a crystal that is really a metal.", "r²SCAN+U can choose the wrong magnetic order, or give one to a crystal that really has none."], "caution": "Some of these results are doubtful; see the notes after them.", "structure": {"cell": {"a": 5.478, "c": 15.049}, "sites": [["Ca", "3a", 0, 0, 0], ["Mo", "3b", 0, 0, 0.5], ["F", "18f", 0.0274, 0.4022, 0.2448]], "relaxed_in": "r²SCAN+U (U = 2.7 eV on Mo)", "starting_structure": "a calculated one from the Materials Project"}, "values": {"anisotropy_constant_MJ_per_m3": -4.38, "anisotropy_energy_meV_per_magnetic_atom": -3.6, "easy_plane_at_right_angles_to": "c", "direction_is_clear_of_the_known_error": null, "spin_magnetisation_T": 0.18}, "ground_state": {"method": "r²SCAN+U", "program": "dft", "energy_above_hull_meV_per_atom": 0, "magnetic_order": "ferromagnetic", "kind_of_order_is_decided_in_this_method": false}, "notes_on_the_results": {"notes": ["These values may be far off, even in sign, since it is an insulator whose Mo has 2 of one spin's d orbitals, and none of the other's, over 80% full.", "The anisotropy is from self-consistent runs with spin–orbit coupling, since second variation fails for it. In r²SCAN, without the coupling, the spin moments within atomic spheres are Mo 1.11, F 0.03 μB. This calculation leaves out the U, so its moments and gap differ from the ground state's. Without spin–orbit coupling, and on a rough k-mesh, the gap is about 0.6 eV. With the coupling, the narrowest in the self-consistent runs is 0.53 eV.", "The spins come out lying in the plane at right angles to c. Along c they cost 3.56 meV per magnetic atom more, so K = −4.38 MJ/m³.", "No orbital moments are given, since they come from second variation, which fails for this crystal.", "The anisotropy field 2|K|/M would be 61.6 T, but no field, magnetic hardness or energy product is given as a value where μ₀M is under 0.2 T.", "The remaining notes are on the crystal's structure and ground state.", "The magnetic order is undecided, since the lowest states are too close to rank with confidence.", "The gap depends on the order: in r²SCAN+U and on the same k-points, another state, with opposed spins and no net moment, has a gap that is 0.09 eV wider."]}, "run_times": {"this_property": ["r²SCAN single point with force-theorem magnetic anisotropy, stopped by an error (8 atoms, 81 k-points, spin-polarised): 11 s on 16 vCPUs (Intel Xeon).", "r²SCAN single point, 2 runs (8 atoms, spin-polarised): 14 s (81 k-points) and 14 s (5×5×5 k-mesh) on 4 vCPUs (AMD EPYC).", "pymatgen, Ewald sums of magnetic dipoles: 2 s on 4 vCPUs (Intel Xeon).", "r²SCAN+SOC single point, 4 runs (8 atoms): from 16 s (5×5×5 k-mesh) to 1.9 min (432 k-points) on 16 vCPUs (AMD EPYC), summing to 3.4 min.", "Together these used 60 vCPU-minutes."]}}